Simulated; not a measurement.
{"formula": "HfCoP", "space_group": "Pnma", "property": "Seebeck coefficient against doping and temperature", "of": {"carriers": "electrons"}, "method": {"name": "Boltzmann equation at a constant relaxation time, on r²SCAN's bands with spin–orbit coupling", "program": "The DFT code and BoltzTraP2 26.3.1", "known_error": "In our tests on six undoped semimetals at 300 K, it had the wrong sign in four, and missed the measured coefficients by 9 to 177 μV/K. In later tests with the DFT code on ScAs and WSi₂, whose bands overlap by over 1 eV, it had the right signs, and missed their small coefficients by up to 7 μV/K. Our only test on a doped crystal whose bands overlap by over 0.1 eV in r²SCAN was Cu₃SbSe₄, which is really a semiconductor, and there it missed measured coefficients by up to 340 μV/K."}, "notes": ["BoltzTraP2 interpolated the bands from 696 k-points that symmetry leaves distinct, and misses further points near the edges by about 2 meV.", "Each mass is that of one parabolic band with as many electrons and the same conductivity or Seebeck coefficient. Those are of the electrons alone, and count the undoped crystal's own among them.", "The values without an axis are for grains of all orientations side by side.", "While one sign of carrier conducts, the coefficient depends on how the relaxation time changes with energy, and not on its length. The second set of values has scattering in proportion to the density of states, which in doped crystals missed measurements by more, nearly always falling short, and sometimes had the wrong sign. Among undoped semimetals it had the measured sign in CoSi, NbP, NbAs, TaAs and ScAs, but on r²SCAN's bands not in Fe₂VAl.", "Doping only moves the Fermi level in the static crystal's bands, which is crude at 10²¹ per cm³. Phonon drag and polarons are left out, and whether the crystal can be so doped or so heated isn't calculated."], "caution": "Some of these results are doubtful; see the notes after them.", "values": {"net_doping_per_cm3": [1e+18, 1e+19, 1e+20, 1e+21], "seebeck_coefficient_microvolt_per_K": {"300 K": [-27, -29, -38, -31], "600 K": [-34, -35, -42, -59], "900 K": [-39, -39, -44, -69]}, "seebeck_coefficient_with_scattering_by_density_of_states_microvolt_per_K": {"300 K": [-36, -35, -31, -6], "600 K": [-50, -49, -46, -9], "900 K": [-44, -44, -41, -15]}, "seebeck_coefficient_by_axis_microvolt_per_K": {"a": {"300 K": [28, 27, 20, -40], "600 K": [30, 29, 21, -59], "900 K": [7, 6, 0, -60]}, "b": {"300 K": [-24, -26, -36, -33], "600 K": [-32, -32, -40, -58], "900 K": [-32, -33, -37, -61]}, "c": {"300 K": [-77, -78, -77, -27], "600 K": [-72, -73, -75, -60], "900 K": [-70, -71, -73, -81]}}, "conductivity_over_relaxation_time_1e18_per_ohm_m_s": {"300 K": [16, 16, 17, 40], "600 K": [23, 23, 24, 38], "900 K": [30, 30, 31, 39]}, "conductivity_over_relaxation_time_by_axis_1e18_per_ohm_m_s": {"a": {"300 K": [11, 11, 11, 15], "600 K": [13, 13, 13, 15], "900 K": [16, 16, 16, 18]}, "b": {"300 K": [22, 22, 24, 57], "600 K": [32, 32, 33, 55], "900 K": [43, 43, 43, 54]}, "c": {"300 K": [14, 14, 17, 49], "600 K": [23, 24, 25, 46], "900 K": [32, 32, 33, 45]}}, "undoped_seebeck_coefficient_microvolt_per_K": {"300 K": -27, "600 K": -34, "900 K": -39}, "undoped_seebeck_coefficient_with_scattering_by_density_of_states_microvolt_per_K": {"300 K": -36, "600 K": -50, "900 K": -44}, "undoped_seebeck_coefficient_by_axis_microvolt_per_K": {"a": {"300 K": 28, "600 K": 30, "900 K": 7}, "b": {"300 K": -24, "600 K": -32, "900 K": -32}, "c": {"300 K": -77, "600 K": -72, "900 K": -70}}, "undoped_conductivity_over_relaxation_time_1e18_per_ohm_m_s": {"300 K": 16, "600 K": 23, "900 K": 30}, "undoped_conductivity_over_relaxation_time_by_axis_1e18_per_ohm_m_s": {"a": {"300 K": 11, "600 K": 13, "900 K": 16}, "b": {"300 K": 22, "600 K": 32, "900 K": 43}, "c": {"300 K": 14, "600 K": 23, "900 K": 32}}, "undoped_carriers_of_each_sign_per_cm3": {"300 K": 1.3e+20, "600 K": 3.1e+20, "900 K": 6e+20}, "fermi_level_above_the_conduction_band_bottom_eV": {"300 K": [0.09, 0.09, 0.11, 0.26], "600 K": [0.12, 0.12, 0.13, 0.25], "900 K": [0.14, 0.14, 0.15, 0.23]}, "conductivity_mass_in_electron_masses": {"300 K": [0.4, 0.4, 0.42, 0.7], "600 K": [0.55, 0.56, 0.57, 0.78], "900 K": [0.78, 0.78, 0.79, 0.96]}, "seebeck_mass_in_electron_masses": {"300 K": [1.1, 1.1, 1.1, 1.1], "600 K": [1.1, 1.1, 1.2, 1.2], "900 K": [1.3, 1.3, 1.3, 1.4]}, "highest_power_factor_over_relaxation_time_1e10_W_per_m_K2_s": {"300 K": 4.3, "600 K": 14, "900 K": 18}, "doping_at_that_power_factor_per_cm3": {"300 K": 7e+20, "600 K": 1e+21, "900 K": 1e+21}, "seebeck_coefficient_at_that_power_factor_microvolt_per_K": {"300 K": -37, "600 K": -59, "900 K": -69}, "overlap_of_these_bands_eV": 0.21}, "structure": {"cell": {"a": 6.241, "b": 3.652, "c": 7.049}, "sites": [["Hf", "4c", 0.0199, 0.25, 0.1832], ["Co", "4c", 0.1382, 0.25, 0.5619], ["P", "4c", 0.273, 0.25, 0.8855]], "relaxed_in": "r²SCAN", "starting_structure": "a calculated one from the Materials Project"}, "ground_state": {"method": "r²SCAN", "program": "dft", "energy_above_hull_meV_per_atom": 0, "magnetic_order": "none"}, "notes_on_the_results": {"notes": ["The undoped crystal's own electrons and holes change the coefficient by 10 μV/K or more up to 10²⁰ per cm³ at 300 K, up to 10²¹ at 600 K and up to 10²¹ at 900 K, and the second set's often at heavier doping and lower temperature too. Those values hang on the overlap, and on giving electrons and holes the same relaxation time. r²SCAN can close a real gap. HSE06 gives these bands no gap.", "The bands have an overlap of 0.21 eV, against an overlap of 0.25 eV without spin–orbit coupling. A narrow gap or an overlap can change much with the method, and these results with it.", "Within 0.3 eV of their bottom, the conduction bands have minima at a point near k = (0.37, 0, 0.42) (4 valleys) and at a point near k = (0, 0, 0.35) (2 valleys, 0.07 eV higher). Here k is in the reciprocal axes of the conventional cell. Valleys with a barrier of under 15 meV between them count as one.", "If the real crystal has a gap, even HSE06 may leave it too narrow or closed, since the structure was relaxed without one, which can move the bonds that set it.", "The undoped values hang on the overlap, and the coefficient above all on the assumption that electrons and holes have the same relaxation time.", "The highest power factor is sought among the dopings of 10¹⁷ to 10²¹ per cm³ that give the coefficient the carriers' own sign, and leave the Fermi level within 0.5 eV of the overlap. At 600 and 900 K it is still rising at one of those limits. At 300, 600 and 900 K its coefficient is under 100 μV/K in size, so the carriers' own conduction of heat would leave a poor thermoelectric."]}, "run_times": {"this_property": ["r²SCAN+SOC single point with band energies, 6 runs (12 atoms, 320 k-points): from 45 s (bands at 54 k-points) to 90 s (bands at 126 k-points) on 16 vCPUs (AMD EPYC), summing to 6.7 min.", "BoltzTraP2, band interpolation and Boltzmann transport (12 atoms, 14 bands, 696 irreducible k-points): 24 s on 4 vCPUs (Intel Xeon).", "BoltzTraP2, band interpolation and search for valleys (12 atoms, 14 bands, 696 irreducible k-points): 20 s on 4 vCPUs (Intel Xeon).", "Together these used 1.8 vCPU-hours."]}}